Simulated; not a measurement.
{"formula": "C16H16N2O4S", "space_group": "P2_1", "property": "relaxed structure and formation energy", "method": {"name": "r²SCAN+rVV10", "program": "dft", "known_error": "On molecular and organic crystals with hydrogen in our tests, none with a Hubbard U, it put 14 formation energies 0.1 eV per atom below their measured enthalpies, and made volumes 5% too small, on average. Its competing phases and elements may have used any of our builds. Put on one zero, their energies agreed within 0.13 meV per atom in nine of ten, but about one magnetic run in fifty ended in another state."}, "notes": ["The hull is built from a list of measured and predicted phases of these elements, in the same method. Most of those were relaxed by a learned potential and then loosely by DFT, which in a few left the potential's cell as it was.", "The formation energy leaves out zero-point energy, which matters with so much hydrogen.", "The cohesive energy is relative to free atoms, and not to free molecules.", "An organic compound can lie far above the hull and still keep, since its bonds change only over high barriers.", "The groups are judged by their atoms' distances, and leave out bonds to metals.", "A label such as C1 counts that element's sites, in the structure's order.", "The formation energy is relative to graphite, H₂ molecules, O₂ molecules, N₂ molecules and orthorhombic S₈.", "Our list of phases has no other structure of this formula, so none was compared.", "In a crystal of molecules, the gap in r²SCAN+rVV10 was typically 35 to 45% narrower than by G₀W₀ in our tests."], "structure": {"cell": {"a": 7.542, "b": 7.311, "c": 13.692, "beta": 94.68}, "sites": [["C", "2a", 0.036, 0, 0.0939], ["C", "2a", 0.0257, 0.2027, 0.8441], ["C", "2a", 0.0933, 0.8443, 0.145], ["C", "2a", 0.1401, 0.5159, 0.9434], ["C", "2a", 0.1495, 0.1993, 0.4859], ["C", "2a", 0.1916, 0.1005, 0.404], ["C", "2a", 0.2033, 0.2159, 0.8809], ["C", "2a", 0.2234, 0.1499, 0.5785], ["C", "2a", 0.2594, 0.375, 0.9301], ["C", "2a", 0.2683, 0.6405, 0.6904], ["C", "2a", 0.3073, 0.9522, 0.4152], ["C", "2a", 0.3423, 0.0039, 0.5897], ["C", "2a", 0.3839, 0.9049, 0.5075], ["C", "2a", 0.3976, 0.7768, 0.7374], ["C", "2a", 0.4284, 0.9544, 0.6877], ["C", "2a", 0.4522, 0.1973, 0.1966], ["H", "2a", 0.0594, 0.3151, 0.4778], ["H", "2a", 0.1295, 0.1088, 0.0834], ["H", "2a", 0.1341, 0.1394, 0.3318], ["H", "2a", 0.1635, 0.7082, 0.6447], ["H", "2a", 0.1871, 0.6388, 0.9811], ["H", "2a", 0.1883, 0.2248, 0.6426], ["H", "2a", 0.2309, 0.8266, 0.1725], ["H", "2a", 0.2082, 0.5606, 0.7465], ["H", "2a", 0.3383, 0.5472, 0.6444], ["H", "2a", 0.3372, 0.8713, 0.3522], ["H", "2a", 0.3577, 0.3017, 0.169], ["H", "2a", 0.3977, 0.3869, 0.9577], ["H", "2a", 0.3811, 0.0993, 0.239], ["H", "2a", 0.4408, 0.5137, 0.2934], ["H", "2a", 0.475, 0.79, 0.5162], ["H", "2a", 0.5024, 0.1256, 0.1347], ["O", "2a", 0.0268, 0.3925, 0.16], ["O", "2a", 0.1345, 0.5563, 0.283], ["O", "2a", 0.3451, 0.9127, 0.9511], ["O", "2a", 0.4625, 0.6369, 0.1244], ["N", "2a", 0.049, 0.5372, 0.2038], ["N", "2a", 0.3103, 0.9491, 0.7682], ["S", "2a", 0.3684, 0.044, 0.8748]], "relaxed_in": "r²SCAN+rVV10", "before_relaxation": {"source": "a measured one from the Crystallography Open Database", "space_group": "P2_1", "cell": {"a": 7.605, "b": 7.395, "c": 13.996, "beta": 94.52}, "sites": [["C", "2a", 0.0291, 0, 0.0925], ["C", "2a", 0.0305, 0.2061, 0.8459], ["C", "2a", 0.0871, 0.8455, 0.1415], ["C", "2a", 0.147, 0.5158, 0.9419], ["C", "2a", 0.1477, 0.1948, 0.4896], ["C", "2a", 0.1918, 0.0975, 0.4102], ["C", "2a", 0.2079, 0.2202, 0.8796], ["C", "2a", 0.2226, 0.1493, 0.5802], ["C", "2a", 0.2641, 0.3773, 0.9273], ["C", "2a", 0.2672, 0.6512, 0.6917], ["C", "2a", 0.3101, 0.9553, 0.4211], ["C", "2a", 0.3436, 0.0082, 0.5914], ["C", "2a", 0.387, 0.9115, 0.5114], ["C", "2a", 0.3982, 0.7843, 0.7368], ["C", "2a", 0.4298, 0.9601, 0.6878], ["C", "2a", 0.4521, 0.2034, 0.1997], ["H", "2a", 0.0683, 0.2902, 0.4822], ["H", "2a", 0.108, 0.0931, 0.0826], ["H", "2a", 0.1418, 0.1278, 0.3495], ["H", "2a", 0.1762, 0.7151, 0.6541], ["H", "2a", 0.1859, 0.6195, 0.9748], ["H", "2a", 0.1917, 0.2134, 0.6336], ["H", "2a", 0.2041, 0.8355, 0.1658], ["H", "2a", 0.2157, 0.5835, 0.7409], ["H", "2a", 0.326, 0.57, 0.6512], ["H", "2a", 0.3381, 0.889, 0.3679], ["H", "2a", 0.3722, 0.2975, 0.1772], ["H", "2a", 0.382, 0.3895, 0.9497], ["H", "2a", 0.3904, 0.1166, 0.2356], ["H", "2a", 0.4539, 0.5144, 0.2966], ["H", "2a", 0.4678, 0.8172, 0.5185], ["H", "2a", 0.4985, 0.1448, 0.1459], ["O", "2a", 0.026, 0.3987, 0.1584], ["O", "2a", 0.1253, 0.5618, 0.2802], ["O", "2a", 0.3485, 0.9192, 0.9463], ["O", "2a", 0.4617, 0.6402, 0.128], ["N", "2a", 0.0442, 0.543, 0.2016], ["N", "2a", 0.3115, 0.9562, 0.7679], ["S", "2a", 0.3711, 0.0488, 0.8721]]}}, "values": {"formation_energy_eV_per_atom": -0.102, "energy_above_hull_meV_per_atom": 333, "cohesive_energy_eV_per_atom": 4.84, "band_gap_eV": 2.89, "gap_is_direct": true, "least_direct_gap_eV": 2.89, "density_g_per_cm3": 1.47, "volume_Å3_per_atom": 9.65, "magnetic_order": "none", "covalent_groups_of_non_metals_per_formula_unit": {"C16H16N2O4S": 1}, "dimensions_of_bonding": 0, "is_polar": true, "nearest_neighbours_Å": {"C–H": 1.08, "O–N": 1.22, "C–C": 1.39, "O–S": 1.44, "C–N": 1.47}, "neighbours": {"C1, C3, C4, C5, C6, C8, C9, C11 and C13": "1 H at 1.08 to 1.09 Å and 2 C at 1.39 Å (C–C–C 119 to 121°)", "C2": "2 C at 1.39 and 1.40 Å and 1 N at 1.47 Å", "C7": "2 C at 1.39 and 1.40 Å (119° apart) and 1 S at 1.78 Å", "C10 and C16": "3 H at 1.09 Å and 1 C at 1.50 to 1.51 Å", "C12": "3 C (2 at 1.39 and 1 at 1.49 Å)", "C14": "3 C (1 at 1.49, 1 at 1.50 and 1 at 1.51 Å) and 1 N at 1.50 Å", "C15": "1 H at 1.09 Å, 1 N at 1.47 Å and 2 C at 1.49 Å", "H1, H2, H3, H4, H5, H6, H7, H8, H9, H10, H11, H12, H13, H14, H15 and H16": "1 C at 1.08 to 1.09 Å", "O1 and O2": "1 N at 1.22 Å", "O3 and O4": "1 S at 1.44 Å", "N1": "2 O at 1.22 Å (125° apart) and 1 C at 1.47 Å", "N2": "2 C at 1.47 and 1.50 Å and 1 S at 1.64 Å", "S": "2 O at 1.44 Å (118° apart), 1 N at 1.64 Å and 1 C at 1.78 Å"}, "lowest_mixture_of_other_formulas": [{"formula": "C", "share_of_atoms": 0.41}, {"formula": "H2O", "space_group": "R-3", "share_of_atoms": 0.308, "formation_energy_eV_per_atom": -1.067, "structure_is_from": "the Materials Project"}, {"formula": "(NH4)2S", "space_group": "Fm-3m", "share_of_atoms": 0.282, "formation_energy_eV_per_atom": -0.377, "structure_is_from": "OQMD"}], "energy_above_that_mixture_meV_per_atom": 333}, "measured": ["Measured at 100 K: a = 7.605 Å, b = 7.395 Å, c = 13.996 Å and β = 94.52° (Kelley et al., The Journal of organic chemistry, 2014; COD 4029470). The relaxed volume is 4.1% smaller. In the measured cell, the relaxed fractional coordinates put every atom but H within 0.10 Å of its measured place, and every H within 0.28 Å. A measured place of H is often rough, above all where it was found with X-rays, which hardly see H and put it too near the atom that it is bonded to."], "notes_on_the_results": {"notes": ["DFT reaches this structure both by itself and after a learned potential has taken the relaxation's first steps. No distortion of lower symmetry was looked for, except any that an order of spins or orbitals brings, so the crystal may be unstable against one.", "The strongest bonds, judged by their lengths, form separate C₁₆H₁₆O₄N₂S groups, and the shortest contact between those is H–O at 2.23 Å. Between atoms other than H it is C–O at 3.01 Å.", "No moments survive from a start with parallel spins.", "The band gap is direct, at Γ. The conduction bands are as low at the zone-boundary point k = (0.5, 0, −0.5), to within 0.01 eV. Here k is in the reciprocal axes of the conventional cell."]}, "run_times": {"relaxation_and_ground_state": ["The learned potential PET-MAD, first guess at the structure, which DFT may not use (78 atoms): 1.7 min on 4 vCPUs (AMD EPYC).", "r²SCAN+rVV10 single point, 2 runs (78 atoms, 12 k-points, spin-polarised): 13 to 46 s each on 16 vCPUs.", "r²SCAN+rVV10 relaxation, 3 runs (78 atoms): from 31 s (12 k-points, 13 steps) to 94 s (8 k-points, 13 steps) on 16 vCPUs, summing to 2.7 min.", "r²SCAN+rVV10 single point with band energies, 2 runs (78 atoms, 18 k-points): 43 s (bands at 43 k-points) and 61 s (bands at 33 k-points) on 16 vCPUs (Intel Xeon).", "Together these used 93 vCPU-minutes."]}}